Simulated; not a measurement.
{"what": "The passage of one Cu atom through monolayer 1H-NbS₂ with one S vacancy in the upper face.", "series": ["Metals through monolayer 1H-NbS₂ with one S vacancy in the upper face (the metal changes)", "Cu through openings in monolayer 1H-NbS₂ (the opening changes)", "Cu through sheets with one chalcogen vacancy in the upper face (the sheet changes)"], "method": "Plane-wave PAW DFT in our DFT code, with a smooth cutoff about 450 eV, Gaussian smearing of 0.1 eV, a dipole correction and a search for lower electronic states at each minimum and top. Structures, and every value that names no other method, are from rev-vdW-DF2 on a shifted 2×2 k-mesh, at its own lattice constant. The values of r²SCAN+rVV10, RPBE are single points at those structures, and not their own minima or saddles. RPBE has no dispersion. In our tests r²SCAN+rVV10 made cells of this sheet magnetic with no guest, which is probably false and makes that method's values noisy. Each value under energies includes the change that rev-vdW-DF2 gave on a shifted 4×4 k-mesh. The periodic cell is neutral, with one guest, and the sheet free-standing, with no substrate, metal film or field. Energies are static, with no zero-point or thermal terms, and with collinear spin and no spin–orbit coupling.", "search": "The learned potential PET-MAD-S 1.6 proposed the structures: it dropped the atom on up to ten spots of each face (or of one, where they're alike) and put it at 16 random places in the sheet, all within 2.5 Å of the defect's middle, and relaxed 14 ways through, of which 2 had their minima relaxed in DFT. The minima and tops given here were then relaxed in rev-vdW-DF2, with every atom free and the cell fixed, the tops by a climbing elastic band. The atom was also dropped into the widest channel in rev-vdW-DF2 itself. The path is the lowest over all those hops, which may be joined through copies by symmetry. Hops that looked far lower than the highest weren't climbed. No path was tried on which the atom stays behind in place of one of the sheet's, so a lower route may exist. The landings and the path were chosen on the coarser k-mesh. In choosing the deepest minimum, one more within 0.15 eV of the lowest was also compared on the finer one.", "lab_check": "The barriers are unchecked, as we found no measured one for a metal's passage through a known opening. Against related measurements, mostly on supported sheets or bulk crystals, r²SCAN+rVV10 missed two of our marks. Taking a top under the free atom's energy plus 0.3 eV as passable, it gave 4 of 5 reported outcomes (3 of them inferred with DFT's help), but not the only one that was blocked, Au at bilayer silica. For K on graphene it gave a binding 46% (0.46 eV) stronger, and a height just over 7% lower, than those on graphite, against marks of 25% and 7%. It met our marks on 6 bond lengths in graphene's holes (1.2% off on average; 4 are EXAFS fits of N-doped carbon powders) and on adatoms' sites and magnetism (5 of 6 right, but not Co's site).", "known_errors": "The search can miss a lower path or minimum. A second one, with other random starts and twice the effort, moved 5 of 58 random cases' barriers by over 0.1 eV: one down by 0.4 eV (53%), and four up by 8 to 14%. Another learned potential led DFT to a barrier over 0.1 eV lower in 2 of 27 (by 4 to 5%), and to such a deeper minimum in 1 of 28 (by 7% of its binding). Cells about twice as large moved 10 barriers by 0.05 eV on average (1.5% of their mean, but 45% of the smallest), and their binding energies by up to 7%, though the cases that depend most on the k-mesh weren't among them. In 4 cases VASP, on the same structures, differed by up to 0.02 eV in the barrier (at most 8%) and up to 0.13 eV in the binding energy (29% of that one).", "definitions": "A minimum counts if the guest has pulled none of the sheet's atoms from its place and lies within 3.3 Å of the defect's axis, or else only where no other was found. A landing is the lowest such one that an atom dropped from that side relaxed into, which can lie within the sheet, or at which the proposed paths stopped at over 2.1 Å from the middle on that side, if the way from there has the same top. A barrier is the path's top over that landing, so it leaves out the energy to get away again afterwards. The binding energy is the free atom's and the empty sheet's, less that of the deepest minimum that counts, which needn't lie on the path. A height is over the sheet's middle plane, as that lies about the atom. The solid metal is fcc Cu.", "empty_sheet": {"cell": "Nb16S31", "unstrained_lattice_constant_A": 3.332, "faces_are_alike": false, "widest_straight_channel_radius_to_the_nuclei_A": 1.91, "cell_moment_muB": {"rev-vdW-DF2": 0.0, "r²SCAN+rVV10": 0.02, "RPBE": 0.0}, "work_function_of_the_upper_face_eV": 6.08, "about": "This is the lowest form that was found from starts near the plain cut. One whose atoms have hopped to other sites could be lower.", "largest_move_as_the_opening_relaxed_A": 0.56}, "free_atom_moment_muB": {"rev-vdW-DF2": 1.0, "r²SCAN+rVV10": 1.0, "RPBE": 1.0}, "energies": {"barrier_from_above_eV": {"rev-vdW-DF2": 2.24, "r²SCAN+rVV10": 2.24, "RPBE": 2.18}, "barrier_from_below_eV": {"rev-vdW-DF2": 2.16, "r²SCAN+rVV10": 2.35, "RPBE": 2.12}, "binding_energy_eV": {"rev-vdW-DF2": 2.98, "r²SCAN+rVV10": 3.28, "RPBE": 2.37}, "top_over_the_free_atom_eV": {"rev-vdW-DF2": -0.74, "r²SCAN+rVV10": -1.04, "RPBE": -0.2}, "deepest_minimum_over_the_solid_metal_eV": {"rev-vdW-DF2": 0.62}, "top_over_the_solid_metal_eV": {"rev-vdW-DF2": 2.86}, "deepest_minimum_over_an_adatom_on_the_perfect_sheet_eV": {"rev-vdW-DF2": 0.32, "r²SCAN+rVV10": 0.17, "RPBE": 0.29}, "top_over_an_adatom_on_the_perfect_sheet_eV": {"rev-vdW-DF2": 2.56, "r²SCAN+rVV10": 2.41, "RPBE": 2.47}}, "agreement": {"barrier_from_above": "The 3 functionals span 0.06 eV (3% of rev-vdW-DF2's value), and agree on the sign.", "binding_energy": "The 3 functionals span 0.91 eV (31% of rev-vdW-DF2's value), and agree on the sign.", "top_over_the_free_atom": "The 3 functionals span 0.84 eV (114% of rev-vdW-DF2's value), and agree on the sign."}, "rates": {"about": "log₁₀ of the passages a second of an atom at the upper landing, by Arrhenius's law with an assumed, and not calculated, attempt frequency of 10¹³ per second. It leaves out getting away on the far side, and the atom's leaving by easier ways.", "at_100_C": {"rev-vdW-DF2": -17.3, "r²SCAN+rVV10": -17.3, "RPBE": -16.4, "spread_in_decades": 0.8}, "at_400_C": {"rev-vdW-DF2": -3.8, "r²SCAN+rVV10": -3.8, "RPBE": -3.3, "spread_in_decades": 0.4}}, "landing_from_above": {"height_A": 1.71, "nearest_neighbours_A": {"Nb": [2.69, 2.69, 2.69]}, "guest_hirshfeld_moment_muB": 0.0, "guest_bader_charge_e": -0.09, "largest_move_of_a_sheet_atom_A": 0.53, "cell_moment_muB": {"rev-vdW-DF2": 0.0, "r²SCAN+rVV10": 0.57, "RPBE": 0.0}, "work_function_of_the_upper_face_eV": 6.01}, "landing_from_below": {"height_A": -2.06, "nearest_neighbours_A": {"S": [2.2, 2.2, 2.21], "Nb": [2.82, 2.82, 2.89]}, "guest_hirshfeld_moment_muB": 0.0, "guest_bader_charge_e": 0.43, "largest_move_of_a_sheet_atom_A": 0.2, "cell_moment_muB": {"rev-vdW-DF2": 0.0, "r²SCAN+rVV10": 0.7, "RPBE": 0.0}, "work_function_of_the_upper_face_eV": 6.03}, "top_of_the_path": {"height_A": -0.41, "nearest_neighbours_A": {"S": [2.12, 2.29, 2.36], "Nb": [2.56, 2.57, 2.67]}, "guest_hirshfeld_moment_muB": 0.0, "guest_bader_charge_e": 0.22, "sheet_bonds_opened": ["Nb–S from 2.38 to 3.53 Å", "Nb–S from 2.43 to 3.16 Å", "Nb–S from 2.49 to 4.34 Å"], "sheet_bonds_made": ["Nb–S from 3.93 to 2.41 Å"], "largest_move_of_a_sheet_atom_A": 1.57, "cell_moment_muB": {"rev-vdW-DF2": 0.0, "r²SCAN+rVV10": 0.48, "RPBE": 0.0}, "work_function_of_the_upper_face_eV": 5.87, "energy_of_bending_the_sheet_alone_eV": 2.94}, "path": {"about": "From above to below, in rev-vdW-DF2, without the finer mesh. Energies count from the landing from above, and the images' include the smearing's entropy.", "steps": [{"minimum_eV": 0.0, "height_A": 1.71, "nearest_neighbours_A": {"Nb": [2.69, 2.69, 2.69]}}, {"hop": "climbed", "top_eV": 1.25, "images_height_A": [1.71, 1.71, 1.42, 1.28, 1.25, 1.17], "images_eV": [0.0, 0.13, 0.62, 0.88, 1.25, 1.05], "images_cell_moment_muB": [0, 0, 0, 0, 0, 0]}, {"minimum_eV": 1.04, "height_A": 1.17, "nearest_neighbours_A": {"S": [2.17, 2.22, 2.36], "Nb": [2.83, 3.02, 3.15]}}, {"hop": "climbed", "top_eV": 2.28, "images_height_A": [1.17, 0.55, -0.41, -1.41, -1.87, -1.95, -1.64, -1.89, -2.06], "images_eV": [1.05, 1.44, 2.29, 1.79, 1.3, 0.52, 0.35, 0.36, 0.11], "images_cell_moment_muB": [0, 0, 0, 0, 0, 0, 0, 0, 0]}, {"minimum_eV": 0.1, "height_A": -2.06, "nearest_neighbours_A": {"S": [2.2, 2.2, 2.21], "Nb": [2.82, 2.82, 2.89]}}], "crosses_this_far_from_the_axis_A": 1.7, "higher_paths_tops_eV": [2.52]}, "structures": {"about": "Cartesian positions in Å, from rev-vdW-DF2, of the guest and of 24 of the sheet's atoms about its way.", "cell": [[13.329, 0.0, 0.0], [-6.664, 11.543, 0.0], [0.0, 0.0, 17.0]], "empty": ["Nb -1.89 1.09 -0.05", "S 0.00 0.00 -1.00", "Nb -3.37 3.80 0.00", "S -1.65 2.89 1.57", "S -1.70 2.93 -1.62", "Nb 0.01 -2.19 -0.06", "S 1.67 -2.87 1.56", "S 1.69 -2.93 -1.63", "Nb 1.90 1.09 -0.06", "S 3.32 -0.01 1.56", "S 3.38 0.00 -1.63", "Nb 0.00 3.83 -0.02", "S 1.65 2.88 1.57", "S 1.69 2.93 -1.63", "S 0.00 5.74 1.56", "S 0.00 5.76 -1.57", "Nb 3.33 -1.92 -0.03", "Nb 3.37 3.80 0.00", "Nb -4.98 1.02 0.00", "S -3.33 -0.01 1.57", "S -3.38 0.00 -1.62", "Nb -3.31 -1.92 -0.02", "S -1.67 -2.87 1.57", "S -1.69 -2.93 -1.63"], "landing_from_above": ["Cu -0.01 0.01 1.69", "Nb -1.75 1.00 -0.11", "S -0.01 0.01 -1.53", "Nb -3.33 3.79 0.02", "S -1.62 2.83 1.55", "S -1.67 2.92 -1.61", "Nb 0.00 -2.00 -0.10", "S 1.64 -2.82 1.55", "S 1.69 -2.89 -1.61", "Nb 1.74 1.00 -0.10", "S 3.27 -0.01 1.55", "S 3.36 -0.01 -1.61", "Nb 0.00 3.84 -0.02", "S 1.62 2.83 1.55", "S 1.67 2.92 -1.61", "S 0.00 5.74 1.59", "S 0.00 5.78 -1.57", "Nb 3.34 -1.93 -0.02", "Nb 3.34 3.80 0.03", "Nb -4.95 0.98 0.02", "S -3.27 -0.01 1.56", "S -3.36 -0.02 -1.61", "Nb -3.33 -1.93 -0.02", "S -1.64 -2.82 1.56", "S -1.69 -2.90 -1.60"], "landing_from_below": ["Cu 0.00 1.78 -2.08", "Nb -1.91 1.12 -0.12", "S 0.00 -0.10 -0.93", "Nb -3.37 3.82 0.00", "S -1.63 2.89 1.50", "S -1.80 3.00 -1.77", "Nb 0.00 -2.24 0.05", "S 1.70 -2.89 1.63", "S 1.68 -2.94 -1.58", "Nb 1.91 1.12 -0.11", "S 3.29 0.00 1.55", "S 3.41 -0.02 -1.64", "Nb 0.00 3.87 -0.09", "S 1.63 2.89 1.50", "S 1.80 3.00 -1.77", "S 0.00 5.73 1.54", "S 0.00 5.80 -1.60", "Nb 3.32 -1.92 -0.01", "Nb 3.38 3.82 0.00", "Nb -4.98 1.02 0.00", "S -3.29 0.00 1.54", "S -3.41 -0.02 -1.64", "Nb -3.32 -1.92 -0.01", "S -1.70 -2.89 1.63", "S -1.68 -2.94 -1.58"], "top_of_the_path": ["Cu -0.57 1.65 -0.60", "Nb -3.03 1.17 -1.13", "S 0.22 -0.17 -1.33", "Nb -3.27 4.05 0.18", "S -1.59 2.64 1.28", "S -1.77 3.19 -1.79", "Nb 0.07 -2.21 -0.13", "S 1.64 -2.84 1.60", "S 1.80 -3.01 -1.61", "Nb 1.96 1.00 -0.02", "S 3.28 -0.03 1.69", "S 3.53 0.02 -1.54", "Nb 0.03 4.07 0.02", "S 1.63 2.86 1.57", "S 1.62 2.92 -1.55", "S 0.05 5.86 1.63", "S 0.02 5.87 -1.58", "Nb 3.36 -1.94 0.05", "Nb 3.36 3.84 0.08", "Nb -5.31 1.19 0.80", "S -3.26 -0.01 0.95", "S -3.21 -0.53 -2.58", "Nb -3.30 -2.03 -0.44", "S -1.70 -2.80 1.38", "S -1.55 -3.08 -1.76"]}, "run_times": ["relaxation with rev-vdW-DF2 in our DFT code (3 atoms): 11 s on 8 vCPUs (AMD EPYC).", "starting structures, relaxed by the learned potential PET-MAD-S 1.6 (47 atoms): 49 s on 4 vCPUs (AMD EPYC).", "rev-vdW-DF2 relaxations in our DFT code, with searches for lower electronic states, 25 runs (47 to 48 atoms): 53 to 139 s each on 16 vCPUs (AMD EPYC).", "a search for resting places and paths, by the learned potential PET-MAD-S 1.6 (48 atoms): 448 s on 8 vCPUs (AMD EPYC).", "rev-vdW-DF2 climbing elastic band in our DFT code, with a search for lower electronic states at its top, 3 runs (48 atoms): 271 to 440 s each on 16 vCPUs (AMD EPYC).", "single points in our DFT code, with searches for lower electronic states, by rev-vdW-DF2, r²SCAN+rVV10, RPBE, 6 runs (1 to 48 atoms): 32 to 1,579 s each on 16 vCPUs (AMD EPYC, AMD EPYC 9755).", "single points in our DFT code, with searches for lower electronic states, by rev-vdW-DF2 (47 atoms): 77 s on 16 vCPUs (AMD EPYC).", "rev-vdW-DF2 relaxation of the solid metal in our DFT code (1 atoms): 7 s on 8 vCPUs (AMD EPYC)."]}